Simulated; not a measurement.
{"material": "Pm-3m LaMg(111) on P6₃/mmc Zr(0001)", "family": "joints between two conductors", "design": {"substrate": "Zr", "film": "LaMg", "fit": 1}, "method": "One abrupt interface between two stoichiometric slabs in vacuum, at 0 K, with the film strained to the substrate. Indices are on the axes of each space group's standard setting. Each crystal was relaxed beforehand in r²SCAN+rVV10 in VASP. The learned potential PET-MAD ranked its faces and endings, and with D3 chose the arrangement, and but for magnetic metals and some other magnets set the film's thinning and inner displacements and each slab's far face, which DFT holds as they are. r²SCAN+rVV10 in our DFT code (PAW, 480 eV, dipole correction) relaxed up to 6 Å on each side of the interface, and the same atoms of each slab alone, for up to three pairs of endings. The values are those of the pair with the highest work of separation less the cost of its two cuts, which is the potential's less what the bare slabs gain in DFT.", "check_against_measurements": {"summary": "The works were compared with published values for 30 pairs. The 6 pairs of solid elements, whose values rest on estimated surface energies, were 0.27 J/m² off (root mean square), but the 24 of a metal on a carbide, nitride or boride, mostly measured as liquid drops and then raised by 28% (the median by which the solid metals' calculated surface energies exceed their liquids' measured surface tensions), were 1.3 J/m² too high on average, and their differences hardly beat predicting none (1.15 against 1.26 J/m²). The work functions of 41 faces, nearly all of elements, were 0.31 eV off, and 0.11 eV too low on average. Works between other compounds, and the distance, are unchecked. About a fifth of the library was added after this comparison: most of its magnets, ordered alloys and semimetals, every crystal of over 24 atoms, and those with Pr, Nd or a noble gas.", "properties": {"work of separation": {"bar": "missed, with an error in a change of 1.18 J/m², against a bar of 0.45 and 1.44 for predicting no change", "least_change_taken_as_resolved": "1.45 J/m²"}, "contact potential": {"bar": "missed, with an error in a change of 0.41 eV, against a bar of 0.30 and 0.82 for predicting no change", "least_change_taken_as_resolved": "0.45 eV"}}}, "warnings": ["Nothing tests how far the two crystals would react in time, or whether this interface could be grown. Other faces, endings or oxygen contents can give very different values."], "substrate": {"formula": "Zr", "space_group": "P6_3/mmc", "lattice_lengths_A": [3.236, 3.236, 5.14], "face": "(0001)", "cells_in_the_ending": 1, "outer_planes_before_relaxing": "Zr, Zr at 2.6 Å", "bare_work_function_eV": 4.39}, "film": {"formula": "LaMg", "space_group": "Pm-3m", "lattice_lengths_A": [3.963, 3.963, 3.963], "face": "(111)", "cells_in_the_ending": 1, "outer_planes_before_relaxing": "La, Mg at 1.1 Å, La at 2.3 Å", "on_the_relaxed_bare_face": "each element's outermost atom lies at a depth of 0.0 Å for La and 1.0 Å for Mg", "note": "The lattice lengths are the unstrained crystal's, and the bare levels the strained film's.", "bare_work_function_eV": 2.49}, "fit": "1 cell of LaMg(111) on 3 of Zr(0001), with [1-10] along [1-100], in 27.2 Å² and 27 atoms; the film is strained by +0.0% and +0.0% in the plane and +0.1% along its normal", "values": {"work_of_separation_J_per_m2": 2.3, "shortest_distance_across_A": 3.12, "contact_potential_eV": -1.9}, "standard_errors": {}, "definitions": {"work_of_separation_J_per_m2": "The energy to part the interface into two relaxed slabs, with the film still strained.", "shortest_distance_across_A": "The shortest distance between an atom of the substrate and one of the film.", "contact_potential_eV": "The film's work function less the substrate's, on the bare faces that join."}, "search": ["the learned potential PET-MAD, with D3's dispersion, relaxed 32 placings of 2 pairs of endings, and has a work of separation of 2.43 J/m² for this one", "Zr ends, before relaxing and in one cell of its face, in Zr, Zr at 2.6 Å", "LaMg ends, before relaxing and in one cell of its face, in La, Mg at 1.1 Å, La at 2.3 Å"], "other_endings": ["in the same DFT with LaMg ending in Mg, La at 1.1 Å, Mg at 2.3 Å, which ranks 0.17 J/m² behind: contact potential −0.98 eV and work of separation 2.13 J/m², with a bare work function of 3.41 eV for LaMg and Mg–Zr nearest across (its joined cell's furthest atom, of Mg, moved 0.36 Å)"], "bonding": "shortest distance across 3.12 Å (La–Zr, the film's atom first); contacts within 1.17 times their covalent radii and 0.7 Å of both atoms' shortest: La–Zr 11.0 per nm² at 3.12–3.15 Å, Mg–Zr 11.0 per nm² at 3.21–3.22 Å", "structure": {"cell_A": [[0.0, 5.605, 0.0], [-4.854, -2.803, 0.0], [0.0, 0.0, 38.4]], "symbols": "Zr Zr Zr Zr Zr Zr Zr Zr Zr Zr Zr Zr Zr Zr Zr Mg La Mg La Mg La Mg La Mg La Mg La", "substrate_atoms": 15, "positions_from_the_learned_potential_A": [[-1.63, 0.93, 7.21], [-3.24, 1.87, 9.64], [-1.62, 0.93, 12.24], [-3.23, 1.87, 14.93], [-1.4, 0.8, 17.35], [-3.25, -1.87, 7.21], [-4.85, -0.94, 9.64], [-3.24, -1.87, 12.24], [-4.85, -0.94, 14.78], [-3.23, -1.61, 17.37], [-0.01, 3.74, 7.21], [-1.62, 4.67, 9.64], [-0.0, 3.74, 12.24], [-1.61, 4.67, 14.77], [-0.22, 3.62, 17.36], [-1.67, -0.96, 31.19], [-0.05, 1.85, 30.27], [-3.29, 1.85, 29.38], [-1.67, -0.95, 28.04], [-0.05, 1.85, 26.91], [-3.28, 1.85, 25.81], [-1.67, -0.95, 24.66], [-0.05, 1.84, 23.42], [-3.28, 1.84, 22.58], [-1.66, 4.64, 20.97], [-0.02, 1.83, 20.03], [-3.26, 1.82, 19.5]], "relaxed_positions_A": [[-1.63, 0.93, 7.21], [-3.24, 1.87, 9.64], [-1.62, 0.93, 12.24], [-3.26, 1.86, 14.99], [-1.41, 0.81, 17.33], [-3.25, -1.87, 7.21], [-4.85, -0.94, 9.64], [-3.24, -1.87, 12.24], [-4.87, -0.93, 14.73], [-3.24, -1.61, 17.32], [-0.01, 3.74, 7.21], [-1.62, 4.67, 9.64], [0.0, 3.74, 12.24], [-1.63, 4.67, 14.73], [-0.24, 3.62, 17.34], [-1.64, -0.98, 31.34], [-0.02, 1.82, 30.42], [-3.26, 1.83, 29.53], [-1.64, -0.97, 28.19], [-0.02, 1.83, 27.06], [-3.26, 1.83, 25.96], [-1.64, -0.97, 24.81], [-0.02, 1.83, 23.51], [-3.26, 1.83, 22.76], [-1.62, 4.65, 21.09], [-0.0, 1.85, 20.03], [-3.23, 1.86, 19.63]], "largest_force_eV_per_A": 0.046}, "run_times": ["structure search with the learned potential PET-MAD and D3 (27 atoms): 117 s on 16 vCPUs (AMD EPYC).", "r²SCAN+rVV10 relaxation of a slab in our DFT code, 5 runs (12 to 27 atoms): 35 to 105 s each on 16 vCPUs (Intel Xeon).", "r²SCAN+rVV10 single point of a slab in our DFT code, 5 runs (12 to 27 atoms): 31 to 108 s each on 16 vCPUs (Intel Xeon)."]}